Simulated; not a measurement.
{"formula": "Sc4PtAg2In", "space_group": "R-3m", "property": "surface energy and work function", "of": {"face": "(0 0 0 1)", "terminations": ["half a plane of Ag, with Sc at 0.56 Å beneath it as cut", "half a plane of Ag, with Sc at 1.34 Å beneath it as cut"]}, "method": {"name": "r²SCAN on a slab", "program": "dft", "known_error": "In our r²SCAN tests, work functions were 0.2 eV too low on average and up to 0.7 (37 faces of 16 crystals), and five elements' mean surface energies within 21% of measurement; compounds' are untested."}, "notes": ["The surface stress is rough: in our test on one face of a metal, it went from 0.8 to 1.9 N/m with the mesh and the thickness.", "The cut leaves half of one plane on each side, and a face that ends in a whole plane can have very different values.", "The slab's two sides differ, so its energy and stress are their means, and any pair of numbers is in the order of the terminations.", "The slab is bare and stoichiometric. A learned potential (PET-OMat) chose its cut and starting positions, from which r²SCAN relaxed it, with its middle held. A reconstruction may have been missed, and no other thickness was tried.", "The values leave out spin–orbit coupling."], "values": {"mean_surface_energy_J_per_m2": 1.39, "work_function_eV": [3.07, 3.39], "mean_tensile_surface_stress_averaged_over_directions_N_per_m": 1.6, "outer_atoms_move_out_from_slab_middle_A": [{"Ag": -0.27}, {"Ag": -0.37}]}, "structure": {"cell": {"a": 4.838, "c": 23.56}, "sites": [["Sc", "6c", 0, 0, 0.1155], ["Sc", "6c", 0, 0, 0.3681], ["Pt", "3a", 0, 0, 0], ["Ag", "6c", 0, 0, 0.2416], ["In", "3b", 0, 0, 0.5]], "relaxed_in": "r²SCAN", "starting_structure": "a calculated one from the Alexandria database", "slab": {"atoms": 32, "thickness_A": 15.7, "surface_cell": {"a": 4.84, "b": 8.38, "gamma": 90.0}}}, "ground_state": {"method": "r²SCAN", "program": "dft", "energy_above_hull_meV_per_atom": 8, "magnetic_order": "none"}, "notes_on_the_results": {"notes": ["The cut breaks 19.7 Sc–Ag (2.85 to 3.10 Å), 14.8 Sc–Sc (3.38 Å), 7.4 Ag–In (3.30 Å), 4.9 Sc–In (3.11 Å) and 4.9 Sc–Pt (2.72 Å) bonds per nm², for the two new faces together.", "Another cut of this face gives 1.34 J/m², as the mean of its two sides."]}, "run_times": {"this_property": ["The learned potential PET-OMat, first guess at the structure, which DFT may not use (8 atoms): 7 s on 4 vCPUs (AMD EPYC).", "The learned potential PET-OMat, screening and relaxations of candidate slabs, 4 runs (at most 112 atoms): from 34 s (1 face) to 3.5 min (14 faces) on 16 vCPUs, summing to 5.4 min.", "r²SCAN relaxation in a fixed cell, 5 runs (cell with vacuum): from 9 s (16 atoms, 64 k-points, 5 steps) to 2.4 min (48 atoms, 24 k-points, 7 steps) on 16 vCPUs, summing to 5.8 min.", "r²SCAN single point, 10 runs: from 22 s (8 atoms, 1,296 k-points) to 2.5 min (16 atoms, 756 k-points) on 16 vCPUs, summing to 11 min.", "Together these used 5.9 vCPU-hours.", "These runs were for 5 cuts of its faces together."]}}